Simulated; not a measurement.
{"formula": "CoP3", "space_group": "Im-3", "property": "point defect", "of": {"defect": "Co vacancy"}, "method": {"name": "r²SCAN supercell at one k-point, searched from several starting structures in PBEsol, corrected for its size, and set against HSE06's band edges", "program": "VASP 6.6.1, with our DFT code for the band edges and the permittivity, and pydefect 0.10.1 for the correction", "known_error": "This sort of defect wasn't checked systematically, but donors' levels deeper than 0.1 eV were 0.4 eV from measured ones on average, and anion vacancies' 0.6 eV; formation energies were 0.5 eV off for Schottky and Frenkel pairs, nearly all in halides, and a like calculation of neutral oxygen vacancies was 0.8 eV off; those tests had no host whose gap r²SCAN closes."}, "notes": ["Charges from +3 to −3 were calculated, in a supercell of 64 atoms whose images lie 10.9 Å apart. There, at one mean-value k-point, away from Γ, VASP relaxed 21 defect structures with PBEsol, and then, with r²SCAN, the best at each charge that the defect held. A relaxation stops, often at its first step in the second functional, once it is predicted to gain under 4 meV more in the first or 8 meV in the second, and that gain is counted. One that runs out of steps may have up to 50 meV left. The size correction (after Kumagai and Oba) uses a static permittivity of 16.8, from our DFT code's perturbation theory with r²SCAN. That functional gives this crystal next to no gap, so the permittivity is a rough one, from a coarse k-mesh that avoids the points of high symmetry, and with the response to a field in HSE06.", "This method can miss carriers that trap themselves on low-spin Co in its oxides, so it may miss one on Co here, and a shallow level may in truth be deep.", "Two or more of the vacancy's holes can bond the anions around it in many ways, and the search began from few of those. In our tests on cations' vacancies a wider one lowered some states by over 1 eV, and changed the stable charges of 25 of 38, mostly by adding a positive one low in the gap. So at the charges that hold that many holes the energy may be too high, and a stable charge or a level may be missing or wrong."], "caution": "Some of these results are doubtful; see the notes after them.", "structure": {"cell": {"a": 7.69}, "sites": [["Co", "8c", 0.25, 0.25, 0.25], ["P", "24g", 0, 0.1455, 0.3478]], "relaxed_in": "r²SCAN", "starting_structure": "a measured one from the Crystallography Open Database"}, "values": {"host_band_gap_eV": 0.19, "stable_charges": [0, -1, -2, -3], "further_charges_may_be_stable": true, "transition_levels": [{"charges": "0/-1", "above_valence_band_eV": 0.01, "below_conduction_band_eV": 0.18, "kind": "shallow acceptor"}, {"charges": "-1/-2", "above_valence_band_eV": 0.03, "below_conduction_band_eV": 0.16, "kind": "shallow acceptor"}, {"charges": "-2/-3", "above_valence_band_eV": 0.07, "below_conduction_band_eV": 0.12, "kind": "shallow acceptor"}], "formation_energy_with_fermi_level_at_valence_band_top_eV": {"0": 2.55, "-1": 2.56, "-2": 2.59, "-3": 2.66}, "formation_energy_with_fermi_level_in_mid_gap_eV": 2.37, "growth_for_these_energies": {"favours_the_defect": "most", "chemical_potentials_from_elements_at_0_K_eV": {"Co": -2.04}, "in_equilibrium_with": ["elemental P"]}, "opposite_growth": {"chemical_potentials_from_elements_at_0_K_eV": {"Co": -0.58}, "in_equilibrium_with": ["solid CoP₂ from the Materials Project"], "adds_to_formation_energy_eV": 1.46}}, "ground_state": {"method": "r²SCAN", "program": "our DFT code", "energy_above_hull_meV_per_atom": 0, "magnetic_order": "none"}, "notes_on_the_results": {"notes": ["Aligned by the mean electrostatic potential, HSE06's valence-band top lies 0.15 eV below r²SCAN's, and its conduction-band bottom 0.14 eV above r²SCAN's, whose bands overlap by 0.10 eV with the supercell's settings. Since its bands meet or nearly do, r²SCAN's edges needn't be the same states as HSE06's, so whatever rests on them is rough. Unless it is said below, a deep level stays put while those edges move, so its depth changes by that edge's shift.", "The level (0/−1) is shallow: no deeper state of its hole was found by a search that began in PBEsol, and a hydrogen-like model with a calculated band mass of 0.16 free-electron masses binds it by under 0.01 eV. The level (−1/−2) is shallow: no deeper state of its hole was found by a search that began in PBEsol, and a hydrogen-like model with a calculated band mass of 0.16 free-electron masses binds it by roughly 0.03 eV. The level (−2/−3) is shallow: no deeper state of its hole was found by a search that began in PBEsol, and a hydrogen-like model with a calculated band mass of 0.16 free-electron masses binds it by roughly 0.068 eV.", "At a charge of −3, its 6 nearest P (at first 2.22 Å away) move by under 0.05 Å on average.", "With the Fermi level at the valence-band top, the formation energy is 7.25 eV at a charge of +3, 5.82 eV at +2 and 4.51 eV at +1. By these runs those charges are never stable, and in a larger cell the defect may not keep them.", "With so narrow a gap in r²SCAN the bands are far from parabolic, so the band mass is rough, and so is a shallow level's depth. HSE06 may make the gap of a non-magnetic compound of Co far too wide, as it does pyrite's by over 1 eV, so levels may lie nearer one edge or both than is given. The edges' error also passes into the formation energies of charged states, and of those with a shallow or localised carrier.", "The remaining notes are on the crystal's structure and ground state.", "The ground state's bands, in r²SCAN, touch or overlap only slightly, and that functional can close a real gap."]}, "run_times": {"this_property": ["Our DFT code, r²SCAN single point (16 atoms, 4×4×4 k-mesh): 7 s on 4 vCPUs (AMD EPYC).", "Our DFT code, HSE06 single point with band energies, 2 runs (16 atoms, 4×4×4 k-mesh): 35 s (bands at 1 k-point) and 47 s (bands at 2 k-points) on 16 vCPUs (AMD EPYC).", "Our DFT code, r²SCAN single point with band energies (16 atoms, 5×5×5 k-mesh, bands at 4 k-points): 6 s on 4 vCPUs (AMD EPYC).", "Our DFT code, r²SCAN DFPT permittivity and Born charges with their ground state (16 atoms, 32 k-points): 5.9 min on 4 vCPUs (AMD EPYC).", "Our DFT code, HSE06 DFPT permittivity and Born charges with their ground state (16 atoms, 32 k-points): 19 min on 16 vCPUs (AMD EPYC).", "Our DFT code, r²SCAN DFPT Γ-point phonons with their ground state (16 atoms, 32 k-points): 17 min on 16 vCPUs (AMD EPYC).", "pydefect, finite-size charge corrections, 26 runs: 2 to 3 s each on 4 vCPUs (AMD EPYC), summing to 62 s.", "Its runs, timed or not, include those on the perfect crystal, and any on an element, but not those behind its hull of competing phases."]}}